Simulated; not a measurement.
{"series": "Permittivity and gap: perovskite BaSnO₃, as a (hkl) film at −2% biaxial strain", "what_changes": "the film's plane", "about": "These values are gathered from the members' own records, and the series may have further members that aren't given here. A pair of members is compared in the methods that have both. The methods disagree on it if two put it in opposite orders, each by more than any stated margin, and it's otherwise too close to tell if one is within that margin. Signs are counted likewise. A percentage is null where the mean size is within the margin. Agreement between methods doesn't show that they're right.", "quantities": [{"quantity": "1000 over the static permittivity normal to the film", "methods_and_checks": ["DFT in VASP at 0 K, in small ordered cells, from structures that the learned potential PET-MAD proposed. Each functional has its own relaxations. A ferroelectric cell's permittivity is that of one frozen domain. So a dopant or strain that makes it more polar can lower it here, and yet raise it at room temperature, by bringing the Curie point nearer. No such permittivity has a check against measurements. Of the checks against measurements that bear on such cells, r²SCAN+rVV10 passed 2 and missed 1, as the members' records say."], "members": [{"member": "(001)", "r²SCAN+rVV10": 48.6, "PBEsol": 45.4, "LDA": 48.2}, {"member": "(110)", "note": "Its own record lists a doubt.", "r²SCAN+rVV10": 52.9, "PBEsol": 51.7, "LDA": 54.2}, {"member": "(111)", "note": "Its own record lists a doubt.", "r²SCAN+rVV10": 54.4, "PBEsol": 49.1, "LDA": 51.2}], "agreement": {"margin": 0.6, "all methods": {"on_each_member's_sign": {"agree": 3, "disagree": 0}, "on_each_pair's_order": {"agree": 2, "disagree": 1}}, "PBEsol against r²SCAN+rVV10": {"on_each_member's_sign": {"agree": 3, "disagree": 0}, "on_each_pair's_order": {"agree": 2, "disagree": 1}, "mean_difference": -3.23, "mean_absolute_difference_as_percent_of_the_mean_size": 6.2, "mean_absolute_difference_in_changes_between_members_as_percent_of_their_mean_size": 70.7}, "LDA against r²SCAN+rVV10": {"on_each_member's_sign": {"agree": 3, "disagree": 0}, "on_each_pair's_order": {"agree": 2, "disagree": 1}, "mean_difference": -0.767, "mean_absolute_difference_as_percent_of_the_mean_size": 3.1, "mean_absolute_difference_in_changes_between_members_as_percent_of_their_mean_size": 77.6}}}, {"quantity": "1000 over the mean static permittivity", "methods_and_checks": ["DFT in VASP at 0 K, in small ordered cells, from structures that the learned potential PET-MAD proposed. Each functional has its own relaxations. A ferroelectric cell's permittivity is that of one frozen domain. So a dopant or strain that makes it more polar can lower it here, and yet raise it at room temperature, by bringing the Curie point nearer. No such permittivity has a check against measurements. Of the checks against measurements that bear on such cells, r²SCAN+rVV10 passed 2 and missed 1, as the members' records say."], "members": [{"member": "(001)", "r²SCAN+rVV10": 57.8, "PBEsol": 53.4, "LDA": 56.4}, {"member": "(110)", "note": "Its own record lists a doubt.", "r²SCAN+rVV10": 58.4, "PBEsol": 53.5, "LDA": 56.3}, {"member": "(111)", "note": "Its own record lists a doubt.", "r²SCAN+rVV10": 59.1, "PBEsol": 52.3, "LDA": 54.6}], "agreement": {"margin": 0.6, "all methods": {"on_each_member's_sign": {"agree": 3, "disagree": 0}, "on_each_pair's_order": {"agree": 0, "disagree": 2, "too_close_to_tell": 1}}, "PBEsol against r²SCAN+rVV10": {"on_each_member's_sign": {"agree": 3, "disagree": 0}, "on_each_pair's_order": {"agree": 0, "disagree": 2, "too_close_to_tell": 1}, "mean_difference": -5.37, "mean_absolute_difference_as_percent_of_the_mean_size": 9.2, "mean_absolute_difference_in_changes_between_members_as_percent_of_their_mean_size": 184.6}, "LDA against r²SCAN+rVV10": {"on_each_member's_sign": {"agree": 3, "disagree": 0}, "on_each_pair's_order": {"agree": 0, "disagree": 2, "too_close_to_tell": 1}, "mean_difference": -2.67, "mean_absolute_difference_as_percent_of_the_mean_size": 4.6, "mean_absolute_difference_in_changes_between_members_as_percent_of_their_mean_size": 238.5}}}, {"quantity": "the permittivity between fields of ±1 MV/cm normal to the film", "methods_and_checks": ["DFT in VASP at 0 K, in small ordered cells, from structures that the learned potential PET-MAD proposed. Each functional has its own relaxations. For such cells it has no check against measurements."], "members": [{"member": "(001)", "r²SCAN+rVV10": 20.6, "PBEsol": 22.0, "LDA": 20.8}, {"member": "(110)", "note": "Its own record lists a doubt.", "r²SCAN+rVV10": 18.9, "PBEsol": 19.3, "LDA": 18.5}, {"member": "(111)", "note": "Its own record lists a doubt.", "r²SCAN+rVV10": 18.4, "PBEsol": 20.3, "LDA": 19.5}], "agreement": {"margin": 0.6, "all methods": {"on_each_member's_sign": {"agree": 3, "disagree": 0}, "on_each_pair's_order": {"agree": 2, "disagree": 0, "too_close_to_tell": 1}}, "PBEsol against r²SCAN+rVV10": {"on_each_member's_sign": {"agree": 3, "disagree": 0}, "on_each_pair's_order": {"agree": 2, "disagree": 0, "too_close_to_tell": 1}, "mean_difference": 1.23, "mean_absolute_difference_as_percent_of_the_mean_size": 6.4, "mean_absolute_difference_in_changes_between_members_as_percent_of_their_mean_size": 68.2}, "LDA against r²SCAN+rVV10": {"on_each_member's_sign": {"agree": 3, "disagree": 0}, "on_each_pair's_order": {"agree": 2, "disagree": 0, "too_close_to_tell": 1}, "mean_difference": 0.3, "mean_absolute_difference_as_percent_of_the_mean_size": 2.9, "mean_absolute_difference_in_changes_between_members_as_percent_of_their_mean_size": 68.2}}}, {"quantity": "the gap, in eV", "methods_and_checks": ["DFT in VASP at 0 K, in small ordered cells, from structures that the learned potential PET-MAD proposed. Each functional has its own relaxations, but for the hybrids and any G₀W₀, which are on the r²SCAN+rVV10 structures. Of the checks against measurements that bear on such cells, HSE06 passed 1 and missed none, as the members' records say."], "members": [{"member": "(001)", "r²SCAN+rVV10": 2.01, "PBEsol": 1.33, "LDA": 1.61, "HSE06": 3.03, "dielectric-dependent hybrid": 3.37}, {"member": "(110)", "note": "Its own record lists a doubt.", "r²SCAN+rVV10": 1.94, "PBEsol": 1.33, "LDA": 1.61, "HSE06": 2.97, "dielectric-dependent hybrid": 3.29}, {"member": "(111)", "note": "Its own record lists a doubt.", "r²SCAN+rVV10": 1.93, "PBEsol": 1.29, "LDA": 1.56, "HSE06": 2.95, "dielectric-dependent hybrid": 3.29}], "agreement": {"margin": 0.02, "all methods": {"on_each_member's_sign": {"agree": 3, "disagree": 0}, "on_each_pair's_order": {"agree": 1, "disagree": 0, "too_close_to_tell": 2}}, "PBEsol against r²SCAN+rVV10": {"on_each_member's_sign": {"agree": 3, "disagree": 0}, "on_each_pair's_order": {"agree": 1, "disagree": 0, "too_close_to_tell": 2}, "mean_difference": -0.643, "mean_absolute_difference_as_percent_of_the_mean_size": 32.8, "mean_absolute_difference_in_changes_between_members_as_percent_of_their_mean_size": 87.5}, "LDA against r²SCAN+rVV10": {"on_each_member's_sign": {"agree": 3, "disagree": 0}, "on_each_pair's_order": {"agree": 1, "disagree": 0, "too_close_to_tell": 2}, "mean_difference": -0.367, "mean_absolute_difference_as_percent_of_the_mean_size": 18.7, "mean_absolute_difference_in_changes_between_members_as_percent_of_their_mean_size": 87.5}, "HSE06 against r²SCAN+rVV10": {"on_each_member's_sign": {"agree": 3, "disagree": 0}, "on_each_pair's_order": {"agree": 2, "disagree": 0, "too_close_to_tell": 1}, "mean_difference": 1.02, "mean_absolute_difference_as_percent_of_the_mean_size": 52.2, "mean_absolute_difference_in_changes_between_members_as_percent_of_their_mean_size": 12.5}, "dielectric-dependent hybrid against r²SCAN+rVV10": {"on_each_member's_sign": {"agree": 3, "disagree": 0}, "on_each_pair's_order": {"agree": 2, "disagree": 0, "too_close_to_tell": 1}, "mean_difference": 1.36, "mean_absolute_difference_as_percent_of_the_mean_size": 69.2, "mean_absolute_difference_in_changes_between_members_as_percent_of_their_mean_size": 12.5}}}]}